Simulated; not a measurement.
{"series": "Sb in the voids of amorphous equal alloys of Zr", "what_changes": "the other metal", "about": "These values are gathered from the members' own records, and the series may have further members that aren't given here. A pair of members is compared in the methods that have both. The methods disagree on it if two put it in opposite orders, each by more than any stated margin, and it's otherwise too close to tell if one is within that margin. Signs are counted likewise. A percentage is null where the mean size is within the margin. Agreement between methods doesn't show that they're right.", "quantities": [{"quantity": "the mean solution energy of an extra atom that was put into a void, against its element, in eV", "methods_and_checks": ["Plane-wave PAW DFT, on paths that a learned potential proposed, in cells of 100 to 120 atoms that learned potentials quenched. The other methods are single points on them, and PBEsol's and RPBE's are scaled to their own volumes. This missed its check. In 16 scored cases in glasses of metals alone, the main method's mean barrier was on average 48% from the measured activation energy of diffusion (Hahn et al., 1987; Dörner and Mehrer, 1991; Sharma et al., 1994; Faupel et al., 2003; Rigoni et al., 2024), and too low in all, where our mark was 20%. So these single hops' barriers and rates shouldn't be taken for those of long-range diffusion. Changes between guests in one glass were off by a mean of 0.18 eV, or 65% of their measured size, and 8 of the 8 over 0.3 eV had the right sign. Ag's mean barrier in CuZr was 32% over a doubtful measurement that we had set aside beforehand. No solution energy was checked. Sites differ, so in nitrides and carbides a case's mean solution energy has a standard error of about 0.24 eV (34% of its typical size), and its mean barrier one of 0.23 eV (18%). In other hosts those are 0.16 eV (26%) and 0.18 eV (16%)."], "members": [{"member": "amorphous Co₅₀Zr₅₀"}, {"member": "amorphous Ni₅₀Zr₅₀", "note": "In 3 of 6 places it took a host atom's site.", "r²SCAN": -0.66, "PBEsol": -0.63, "RPBE": -0.43}, {"member": "amorphous Cu₅₀Zr₅₀", "note": "In 2 of 6 places it took a host atom's site. Its record has doubts on 1 of 6 places.", "r²SCAN": -0.77, "PBEsol": -0.69, "RPBE": -0.57}, {"member": "amorphous Ru₅₀Zr₅₀", "note": "In 4 of 6 places it took a host atom's site.", "PBEsol": -0.41, "RPBE": -0.2}]}, {"quantity": "the mean barrier of the lowest single hop that was found from where it came to rest, in eV", "methods_and_checks": ["Plane-wave PAW DFT, on paths that a learned potential proposed, in cells of 100 to 120 atoms that learned potentials quenched. The other methods are single points on them, and PBEsol's and RPBE's are scaled to their own volumes. This missed its check. In 16 scored cases in glasses of metals alone, the main method's mean barrier was on average 48% from the measured activation energy of diffusion (Hahn et al., 1987; Dörner and Mehrer, 1991; Sharma et al., 1994; Faupel et al., 2003; Rigoni et al., 2024), and too low in all, where our mark was 20%. So these single hops' barriers and rates shouldn't be taken for those of long-range diffusion. Changes between guests in one glass were off by a mean of 0.18 eV, or 65% of their measured size, and 8 of the 8 over 0.3 eV had the right sign. Ag's mean barrier in CuZr was 32% over a doubtful measurement that we had set aside beforehand. No solution energy was checked. Sites differ, so in nitrides and carbides a case's mean solution energy has a standard error of about 0.24 eV (34% of its typical size), and its mean barrier one of 0.23 eV (18%). In other hosts those are 0.16 eV (26%) and 0.18 eV (16%)."], "members": [{"member": "amorphous Co₅₀Zr₅₀"}, {"member": "amorphous Ni₅₀Zr₅₀", "note": "In 3 of 6 places it took a host atom's site.", "r²SCAN": 0.87, "PBEsol": 0.9, "RPBE": 0.85}, {"member": "amorphous Cu₅₀Zr₅₀", "note": "In 2 of 6 places it took a host atom's site. Its record has doubts on 1 of 6 places.", "r²SCAN": 0.98, "PBEsol": 1.0, "RPBE": 0.92}, {"member": "amorphous Ru₅₀Zr₅₀", "note": "In 4 of 6 places it took a host atom's site.", "r²SCAN": 1.21, "PBEsol": 1.23, "RPBE": 1.13}]}, {"quantity": "the mean energy at that hop's top, against the guest's element, in eV", "methods_and_checks": ["Plane-wave PAW DFT, on paths that a learned potential proposed, in cells of 100 to 120 atoms that learned potentials quenched. The other methods are single points on them, and PBEsol's and RPBE's are scaled to their own volumes. This missed its check. In 16 scored cases in glasses of metals alone, the main method's mean barrier was on average 48% from the measured activation energy of diffusion (Hahn et al., 1987; Dörner and Mehrer, 1991; Sharma et al., 1994; Faupel et al., 2003; Rigoni et al., 2024), and too low in all, where our mark was 20%. So these single hops' barriers and rates shouldn't be taken for those of long-range diffusion. Changes between guests in one glass were off by a mean of 0.18 eV, or 65% of their measured size, and 8 of the 8 over 0.3 eV had the right sign. Ag's mean barrier in CuZr was 32% over a doubtful measurement that we had set aside beforehand. No solution energy was checked. Sites differ, so in nitrides and carbides a case's mean solution energy has a standard error of about 0.24 eV (34% of its typical size), and its mean barrier one of 0.23 eV (18%). In other hosts those are 0.16 eV (26%) and 0.18 eV (16%)."], "members": [{"member": "amorphous Co₅₀Zr₅₀"}, {"member": "amorphous Ni₅₀Zr₅₀", "note": "In 3 of 6 places it took a host atom's site.", "r²SCAN": 0.2, "PBEsol": 0.27, "RPBE": 0.42}, {"member": "amorphous Cu₅₀Zr₅₀", "note": "In 2 of 6 places it took a host atom's site. Its record has doubts on 1 of 6 places.", "r²SCAN": 0.21, "PBEsol": 0.3, "RPBE": 0.35}, {"member": "amorphous Ru₅₀Zr₅₀", "note": "In 4 of 6 places it took a host atom's site.", "r²SCAN": 0.87, "PBEsol": 0.82, "RPBE": 0.93}]}]}